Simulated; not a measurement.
{"formula": "RhPt7", "space_group": "Fm-3m", "property": "electric field gradients and quadrupole couplings", "method": {"name": "r²SCAN", "program": "dft", "known_error": "These runs use the DFT code's usual PAW data, as the ground state did."}, "notes": ["The gradients are for atoms at rest. Vzz is the tensor's principal value of largest size. A site's number counts its element's sites in the structure's order.", "Spin–orbit coupling is left out, which can move the gradients at and beside Pt. In our tests it moved some heavy elements' by next to nothing, and Bi's in Bi₂Se₃ by over half.", "The gradients are those of the magnetic state, whose order, uneven filling of the orbitals or slight distortion can give a site a gradient or an asymmetry that the structure's symmetry forbids. Where it makes a site's atoms differ, the largest is given."], "caution": "Some of these results are doubtful; see the notes after them.", "structure": {"cell": {"a": 7.855}, "sites": [["Rh", "4a", 0, 0, 0], ["Pt", "4b", 0.5, 0.5, 0.5], ["Pt", "24d", 0, 0.25, 0.25]], "relaxed_in": "r²SCAN", "starting_structure": "a calculated one from the Open Quantum Materials Database"}, "values": {"sites": {"Rh": {"Vzz_1e21_V_per_m2": 0.0}, "Pt1": {"Vzz_1e21_V_per_m2": 0.0}, "Pt2": {"Vzz_1e21_V_per_m2": 1.9, "asymmetry": 0.8, "Vzz_axis": "along ⟨110⟩ (towards a neighbouring Rh)"}}}, "ground_state": {"method": "r²SCAN", "program": "dft", "energy_above_hull_meV_per_atom": 9, "magnetic_order": "ferromagnetic"}, "notes_on_the_results": {"notes": ["At Pt2, a coarser mesh of k-points changes the gradient by 14%.", "By Löwdin's projections in the DFT code, Pt2's d orbitals hold 8.92 electrons, and dxy + dx²−y² − (dxz + dyz)/2 − dz² is +0.01, with z along the axis of Vzz. These counts move charge from anions to cations, so they compare only between sites with like neighbours, and to about 0.03 electron. A positive imbalance makes Vzz more positive, but uneven p orbitals, which aren't counted, often outweigh it.", "The gradient at Pt2 is what is left of large parts that cancel.", "We haven't compared a gradient at Pt2 with measurement, so the known error doesn't cover it.", "The remaining notes are on the crystal's structure and ground state.", "DFT often gives a metal weak moments that the real one lacks, so this one's may not be real.", "The ground state leaves out spin–orbit coupling, which is strong on Rh, and can change or remove the moments, and with them the order and any gap."]}, "run_times": {"this_property": ["r²SCAN single point with electric field gradients (8 atoms, 15×15×15 k-mesh, spin-polarised): 2.9 min on 4 vCPUs (Intel Xeon).", "r²SCAN single point with electric field gradients on a coarser k-mesh as a check (8 atoms, 12×12×12 k-mesh, spin-polarised): 49 s on 4 vCPUs (Intel Xeon).", "r²SCAN single point (8 atoms, 9×9×9 k-mesh, spin-polarised): 26 s on 4 vCPUs (AMD EPYC).", "Together these used 17 vCPU-minutes."]}}